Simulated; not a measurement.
{"formula": "Be2(BO3)(OH)", "space_group": "Pbca", "property": "Seebeck coefficient against doping and temperature", "of": {"carriers": "holes"}, "method": {"name": "Boltzmann equation at a constant relaxation time, on HSE06's bands with spin–orbit coupling, as our own script fitted them to its levels and r²SCAN's", "program": "The DFT code and BoltzTraP2 26.3.1", "known_error": "In our only tests with gaps over 1 eV in r²SCAN, on three oxides and TiCoSb, whose gaps reach 2.2 eV, it fell short of all 14 measured coefficients, typically by a third. Our checks add no k-points between the lines that a note describes, so a value can occasionally be off by several times what they show, above all where many bands cross near an edge, as in a supercell."}, "notes": ["Each mass is that of one parabolic band with as many holes and the same conductivity or Seebeck coefficient.", "The values without an axis are for grains of all orientations side by side.", "While one sign of carrier conducts, the coefficient depends on how the relaxation time changes with energy, and not on its length. The second set of values has scattering in proportion to the density of states, which in doped crystals missed measurements by more, nearly always falling short, and sometimes had the wrong sign.", "Doping only moves the Fermi level in the static crystal's bands, which is crude at 10²¹ per cm³. Phonon drag and polarons are left out, and whether the crystal can be so doped or so heated isn't calculated.", "The remaining notes are on the crystal's structure and ground state.", "The gap in r²SCAN is typically 20 to 30% too narrow, by our tests."], "caution": "Some of these results are doubtful; see the notes after them.", "values": {"net_doping_per_cm3": [1e+18, 1e+19, 1e+20, 1e+21], "seebeck_coefficient_microvolt_per_K": {"300 K": [639, 441, 247, 77], "600 K": [722, 524, 327, 141], "900 K": [777, 579, 382, 191]}, "seebeck_coefficient_with_scattering_by_density_of_states_microvolt_per_K": {"300 K": [588, 390, 198, 33], "600 K": [667, 468, 271, 81], "900 K": [718, 520, 322, 127]}, "seebeck_coefficient_by_axis_microvolt_per_K": {"a": {"300 K": [637, 439, 245, 79], "600 K": [720, 522, 325, 139], "900 K": [772, 573, 375, 184]}, "b": {"300 K": [644, 446, 252, 75], "600 K": [724, 526, 329, 142], "900 K": [781, 582, 385, 195]}, "c": {"300 K": [636, 438, 243, 74], "600 K": [722, 524, 328, 146], "900 K": [788, 590, 392, null]}}, "conductivity_over_relaxation_time_1e18_per_ohm_m_s": {"300 K": [0.0092, 0.091, 0.9, 7.5], "600 K": [0.0067, 0.067, 0.65, 5.4], "900 K": [0.0045, 0.045, 0.44, 3.8]}, "conductivity_over_relaxation_time_by_axis_1e18_per_ohm_m_s": {"a": {"300 K": [0.014, 0.14, 1.3, 11], "600 K": [0.0098, 0.098, 0.96, 7.8], "900 K": [0.0065, 0.065, 0.64, 5.5]}, "b": {"300 K": [0.0095, 0.095, 0.94, 8.2], "600 K": [0.0072, 0.071, 0.7, 5.8], "900 K": [0.0049, 0.049, 0.48, 4.2]}, "c": {"300 K": [0.0043, 0.043, 0.42, 3.3], "600 K": [0.0031, 0.031, 0.3, 2.5], "900 K": [0.0021, 0.021, 0.21, null]}}, "fermi_level_below_the_valence_band_top_eV": {"300 K": [-0.13, -0.07, 0.0, 0.1], "600 K": [-0.32, -0.2, -0.08, 0.06], "900 K": [-0.55, -0.37, -0.19, 0.01]}, "conductivity_mass_in_electron_masses": {"300 K": [3.1, 3.1, 3.1, 3.8], "600 K": [4.2, 4.2, 4.3, 5.3], "900 K": [6.2, 6.3, 6.4, 7.4]}, "seebeck_mass_in_electron_masses": {"300 K": [3.1, 3.1, 3.1, 2.7], "600 K": [2.9, 2.9, 2.9, 2.8], "900 K": [3.0, 3.0, 3.0, 3.0]}, "highest_power_factor_over_relaxation_time_1e10_W_per_m_K2_s": {"300 K": 6.8, "600 K": 11, "900 K": 14}, "doping_at_that_power_factor_per_cm3": {"300 K": 3e+20, "600 K": 6e+20, "900 K": 1e+21}, "seebeck_coefficient_at_that_power_factor_microvolt_per_K": {"300 K": 157, "600 K": 179, "900 K": 191}, "gap_of_these_bands_eV": 7.77}, "structure": {"cell": {"a": 4.426, "b": 9.762, "c": 12.139}, "sites": [["Be", "8c", 0.2227, 0.2365, 0.068], ["Be", "8c", 0.24, 0.0015, 0.1889], ["H", "8c", 0.0396, 0.186, 0.7237], ["B", "8c", 0.2267, 0.1057, 0.3933], ["O", "8c", 0.0825, 0.6, 0.1026], ["O", "8c", 0.1173, 0.687, 0.4658], ["O", "8c", 0.1187, 0.5368, 0.3125], ["O", "8c", 0.2051, 0.1618, 0.6746]], "relaxed_in": "r²SCAN", "starting_structure": "a calculated one from the Materials Project"}, "ground_state": {"method": "r²SCAN", "program": "dft", "energy_above_hull_meV_per_atom": 0, "magnetic_order": "none"}, "notes_on_the_results": {"notes": ["The bands are r²SCAN's, corrected by a fit to HSE06's own levels at 36 k-points. Near the edges the fit misses a point that is left out of it by about 1 meV, on average.", "The bands have a gap of 7.77 eV, against a gap of 6.54 eV in r²SCAN with spin–orbit coupling.", "The sums count the calculated bands' states within 1.2 eV of the band edges, with BoltzTraP2's limit on the Fermi function's argument (fd._FD_XMAX) set to 60. For the second set, our script finds the mean squared velocity at each energy in bins of 0.005 meV, on up to eight randomly shifted k-meshes.", "BoltzTraP2 interpolated the bands from 217 k-points that symmetry leaves distinct, and misses further points near the edges by about 2 meV. The crystal's lattice planes lie up to 12.1 Å apart, so each k-point near a band edge was put on a line of 12 across the zone, at right angles to those planes. As a check, the sums were repeated with lines of half as many, and with a Fourier series that is smoother from one line to the next, each time with other random shifts. That changes the given tables of Seebeck coefficients and conductivities by 5% or less, with a coefficient's size taken as at least 86 μV/K and at most 500. Any that it changes by over 5%, or doesn't give, is null, as is an axis's coefficient wherever its conductivity is. So is any mass or power factor that rests on one, or itself changes by over 10%, or whose best doping isn't settled.", "The highest power factor is sought among the dopings of 10¹⁷ to 10²¹ per cm³ that give the coefficient the carriers' own sign, and leave the Fermi level within 0.5 eV of the gap. At 900 K it is still rising at one of those limits."]}, "run_times": {"this_property": ["r²SCAN+SOC single point with band energies, 4 runs (64 atoms, 20 k-points): from 42 s (bands at 6 k-points) to 2.1 min (bands at 49 k-points) on 16 vCPUs (Intel Xeon), summing to 5.6 min.", "Gaussian-process model of a hybrid's correction to the bands, 3 runs: 1 to 2 s each on 4 vCPUs (Intel Xeon), summing to 4 s.", "HSE06+SOC single point with band energies, 5 runs (64 atoms, 8 k-points, bands at 6 k-points, light settings): 2.2 to 5.3 min each on 32 vCPUs, summing to 17 min.", "r²SCAN+SOC single point with band energies, 3 runs (64 atoms, 20 k-points, bands at 48 k-points): 2.4 to 4.7 min each on 16 vCPUs (Intel Xeon), summing to 11 min.", "BoltzTraP2, band interpolation and Boltzmann transport, 3 runs (64 atoms, 28 bands): from 30 s (160 irreducible k-points) to 35 s (217 irreducible k-points) on 4 vCPUs (AMD EPYC), summing to 97 s.", "Together these used 13 vCPU-hours."]}}